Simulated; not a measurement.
{"formula": "AgGaSe2", "space_group": "I-42d", "property": "band gap", "method": {"name": "HSE06, without phonons or spin–orbit coupling, but for the values that name the coupling", "program": "dft", "known_error": "In our tests on 80 compounds of Cu or Ag, HSE06 missed the measured gap by 0.35 eV on average, and was usually too narrow."}, "structure": {"cell": {"a": 5.989, "c": 10.916}, "sites": [["Ag", "4a", 0, 0, 0], ["Ga", "4b", 0, 0, 0.5], ["Se", "8d", 0.2813, 0.25, 0.125]], "relaxed_in": "r²SCAN+rVV10", "starting_structure": "a calculated one from the Open Quantum Materials Database"}, "values": {"band_gap_eV": 1.44, "gap_type": "direct", "valence_top_at": "Γ", "conduction_bottom_at": "Γ", "least_direct_gap_eV": 1.44, "band_gap_with_spin_orbit_eV": 1.4}, "measured": ["The measured band gap is 1.83 eV, at 10 K, by photoluminescence of free excitons, on a polycrystal, taken here to be of the form with space group I-42d (Nagaoka et al., Memoirs of the Faculty of Engineering, University of Miyazaki, 2010).", "A measured gap includes the effects of vibrations and of spin–orbit coupling, which usually narrow it, and an optical one is lower again by the exciton's binding. Where the gap is indirect, a value that isn't said to be direct or indirect may be the lowest direct gap.", "Measured: band gap 1.8 eV (chalcopyrite, 298 K, direct).", "Measured: band gap 1.7 eV (optical absorption edge).", "Measured: band gap 1.8 eV (powder, optical band gap).", "Measured: band gap 1.8 eV (chalcopyrite, 298 K)."], "ground_state": {"method": "r²SCAN+rVV10", "program": "dft", "energy_above_hull_meV_per_atom": 0, "band_gap_eV": 0.84, "magnetic_order": "none"}, "notes_on_the_results": {"notes": ["The gap with spin–orbit coupling is HSE06's, less the 0.04 eV that the coupling takes from the gap in r²SCAN on this structure.", "The remaining notes are on the crystal's structure and ground state.", "The crystal's relaxation began in space group Cc with 8 atoms in the primitive cell, and ended within 0.03 Å of the higher symmetry of space group I-42d.", "An estimate puts this formula's other structure higher. It rests on a stored DFT result in the DFT code's r²SCAN+rVV10."]}, "run_times": {"this_property": ["HSE06 single point with band energies (8 atoms, 75 k-points, bands at 3 k-points): 67 s on 16 vCPUs (AMD EPYC).", "r²SCAN single point, 2 runs (8 atoms): 11 s (60 k-points) and 20 s (200 k-points) on 4 vCPUs (AMD EPYC).", "r²SCAN single point with band energies (8 atoms, 120 k-points, bands at 172 k-points): 16 s on 16 vCPUs (AMD EPYC).", "r²SCAN single point with band energies (8 atoms, 120 k-points, bands at 5 k-points): 19 s on 4 vCPUs (Intel Xeon).", "r²SCAN+SOC single point with band energies (8 atoms, 75 k-points, with a search for the band edges): 3.1 min on 16 vCPUs (AMD EPYC).", "Together these used 75 vCPU-minutes.", "Of these, the runs added for a study of the band edges with spin–orbit coupling used 57 vCPU-minutes."]}}